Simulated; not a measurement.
{"material": "amorphous As₄₅Se₃₈S₁₇", "nominal_atomic_percent": {"As": 45.0, "S": 17.0, "Se": 38.0}, "how_its_cells_were_made": "A learned potential (a NEP) cooled 6 melts of about 100 atoms (starting temperature 1200 K) at 0.7 K/ps, under 0.3 GPa, and another, PET-MAD, annealed them. VASP, in r²SCAN+rVV10 without spin, then relaxed each glass's atoms and volume at 0 K. The melts were cooled under a load, which was chosen to bring six trial glasses near their measured densities. So fast a quench leaves more disorder than a real glass has, and the composition may really crystallise or unmix.", "cell": "Number 4 of 6. One cell's values scatter about the glass's.", "atoms_in_the_cell": {"As": 46, "S": 17, "Se": 39}, "structure": {"method": "A learned potential's quench, last relaxed in r²SCAN+rVV10 by our DFT code.", "cubic_cell_side_angstrom": 14.149, "positions_angstrom": {"As": [[0.39, 6.09, 6.46], [12.23, 3.76, 2.2], [6.87, 10.84, 2.37], [11.62, 12.16, 1.06], [12.42, 13.87, 8.18], [11.38, 1.44, 12.37], [1.69, 1.24, 4.86], [2.88, 8.71, 9.15], [8.36, 2.11, 0.12], [2.04, 0.28, 12.06], [3.29, 7.88, 5.65], [10.11, 7.48, 1.65], [5.65, 5.33, 3.49], [1.43, 6.64, 13.08], [10.45, 8.31, 5.0], [9.26, 6.26, 12.73], [9.64, 3.6, 10.31], [12.09, 10.71, 9.6], [11.48, 6.1, 7.75], [2.08, 6.34, 2.45], [1.81, 0.26, 8.26], [8.09, 5.85, 3.93], [3.49, 11.27, 3.03], [8.39, 12.88, 0.41], [4.98, 9.3, 2.98], [14.13, 8.5, 10.82], [6.35, 12.56, 6.14], [8.87, 8.69, 12.53], [5.44, 0.24, 13.37], [7.83, 0.25, 12.64], [3.51, 4.74, 7.34], [5.03, 1.57, 6.54], [5.06, 5.79, 9.01], [4.6, 1.85, 2.92], [13.02, 1.48, 1.42], [5.52, 5.48, 1.0], [7.47, 8.78, 10.48], [6.78, 8.27, 13.8], [7.19, 3.42, 8.01], [8.64, 11.74, 8.8], [0.91, 12.45, 1.09], [4.17, 3.33, 0.83], [12.87, 10.43, 3.25], [1.08, 2.28, 2.19], [3.37, 11.3, 11.72], [9.7, 0.33, 6.21]], "S": [[10.16, 3.11, 13.35], [11.56, 7.09, 3.37], [5.07, 9.25, 5.25], [6.84, 3.35, 10.14], [7.4, 10.84, 7.12], [1.48, 8.88, 12.5], [12.83, 10.2, 0.98], [3.91, 2.61, 8.21], [2.52, 10.82, 1.06], [8.84, 5.56, 1.8], [6.8, 5.67, 7.58], [14.02, 3.92, 3.54], [9.74, 6.77, 6.5], [10.11, 11.76, 13.57], [3.38, 10.93, 9.48], [1.3, 12.28, 11.88], [4.88, 8.0, 8.34]], "Se": [[13.12, 7.86, 7.29], [6.11, 14.1, 8.01], [2.44, 0.11, 1.25], [5.15, 2.58, 12.89], [11.53, 12.93, 10.25], [13.72, 6.25, 11.53], [3.77, 7.07, 0.8], [11.35, 1.09, 4.64], [10.09, 6.02, 10.52], [9.46, 0.57, 1.62], [6.05, 10.5, 0.11], [12.64, 4.61, 6.27], [8.01, 13.63, 4.7], [1.83, 8.38, 3.76], [11.37, 6.6, 13.94], [0.13, 12.44, 3.4], [0.24, 6.98, 1.06], [1.91, 3.7, 0.28], [0.99, 1.41, 10.24], [1.95, 9.36, 6.99], [8.17, 8.26, 4.11], [10.41, 3.06, 3.64], [3.43, 13.96, 5.64], [0.27, 12.55, 7.95], [3.22, 3.18, 4.37], [9.97, 9.74, 8.86], [5.43, 12.74, 2.56], [0.65, 1.91, 6.91], [1.54, 5.41, 8.54], [11.22, 12.6, 6.5], [9.67, 3.48, 7.92], [7.22, 11.2, 10.71], [11.91, 2.58, 10.32], [6.61, 3.11, 3.34], [13.51, 2.06, 13.3], [4.36, 13.64, 11.24], [10.62, 11.37, 3.15], [5.49, 8.1, 11.78], [12.21, 9.64, 11.73]]}}, "density": {"method": "The volume that VASP's r²SCAN+rVV10 gave after the learned potential's quench.", "known_error": "It was about 4% under the measured density in 32 chalcogenide glasses and films.", "g_per_cm3": 4.15}, "thermal_conductivity": {"method": "Calculated by the harmonic theory of Allen and Feldman, in r²SCAN+rVV10 without spin, by our plane-wave PAW DFT code. That relaxed the cell's atoms again at its volume, to 0.003 eV/Å, and found its force constants by perturbation theory, at 300 eV and Γ. They were interpolated to 4×4×4 wavevectors, with the long-ranged forces of the Born charges. A mode's diffusivity sums its couplings to the others by the heat flux, and we gave that sum's delta function a Gaussian's standard deviation of 0.43 meV, which is four spacings of the lower half of the modes. The modes have Bose–Einstein statistics, and the structure is frozen at every temperature. Anharmonicity, the long free paths of sound waves, any electrons' heat and a film's interfaces are left out.", "known_error": "It usually reads low, and it failed its check on changes. For about 35 chalcogenide glasses and films at room temperature, it gave a median of about 0.75 of the measured value, and 0.6 to 1.15 for eight in ten. Most bulk selenides read about 0.7, as did Ge₂Sb₂Te₅, the best-measured film, while one laboratory's films and two Te-rich glasses mostly read high. It followed the changes among bulk Ge–Ga–Se glasses, but among like tellurides it did worse than assuming none. Other temperatures are unchecked, and many such glasses soften or crystallise below 600 K.", "at_300_k_w_per_m_k": 0.159, "along_x_y_and_z_at_300_k_w_per_m_k": [0.181, 0.145, 0.152], "by_temperature_w_per_m_k": {"100 K": 0.142, "150 K": 0.152, "200 K": 0.156, "250 K": 0.158, "300 K": 0.159, "400 K": 0.161, "500 K": 0.161, "600 K": 0.162}}, "dielectric_response": {"method": "Perturbation theory in r²SCAN+rVV10 by our DFT code, on one shifted k-point, with the ions' part from the harmonic modes at Γ. One soft mode can dominate that part in a cell.", "known_error": "These weren't checked against measurements, and defect levels in a quenched cell's gap can inflate them. In 99 chalcogenide cells the electronic constant was a median 6% above that of a method in VASP, and the static one 9%. In this cell, the program warned that the k-points may be too few for this response.", "electronic_dielectric_constant": 8.83, "static_dielectric_constant": 14.9, "mean_born_charges_e": {"As": 1.66, "S": -1.6, "Se": -1.26}}, "run_times": ["r²SCAN+rVV10 relaxation, perturbation theory with a field and Allen–Feldman sums in our DFT code (102 atoms): 908 s on 16 vCPUs (AMD EPYC)."]}